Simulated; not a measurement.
{"formula": "La8Bi3Sb3", "space_group": "C2", "property": "plasma frequency and Fermi velocity", "method": {"name": "r²SCAN+rVV10", "program": "The DFT code and BoltzTraP2 26.3.1", "known_error": "In our tests on 28 metals, its plasma frequencies missed the measured ones by 13% in the median and were mostly too high, most of all in the magnets Fe and FeSn, at 1.7 and 2.6 times the measured."}, "notes": ["BoltzTraP2 interpolated the bands from 366 irreducible k-points. The sums over the Fermi surface are at 300 K, without spin–orbit coupling. The plasma frequency is Drude's, unscreened. All electrons are taken to have one mean free path λ, which isn't calculated. Correlations that make electrons heavier are left out.", "These are the figures of the magnetic order that is given, and can change much with that order."], "caution": "The crystal's structure or ground state is in some doubt; see the notes after the results.", "values": {"plasma_frequency_eV": 1.59, "rms_fermi_velocity_1e5_m_per_s": 1.73, "resistivity_times_mean_free_path_1e-16_ohm_m2": 37.4, "lowest_plasma_frequency_eV": 1.52, "highest_plasma_frequency_eV": 1.7, "resistivity_times_mean_free_path_along_best_axis_1e-16_ohm_m2": 32.5, "resistivity_times_mean_free_path_along_worst_axis_1e-16_ohm_m2": 41.8, "spin_polarisation_of_current_percent": 7}, "structure": {"cell": {"a": 13.811, "b": 9.764, "c": 9.751, "beta": 134.88}, "sites": [["La", "4c", 0.0729, 0, 0.395], ["La", "4c", 0.0751, 0.3627, 0.2596], ["La", "4c", 0.1744, 0.6094, 0.7402], ["La", "4c", 0.1808, 0.7539, 0.1128], ["Bi", "2a", 0, 0.0605, 0], ["Bi", "4c", 0.2481, 0.4309, 0.1209], ["Sb", "2b", 0, 0.3029, 0.5], ["Sb", "4c", 0.1235, 0.6821, 0.3717]], "relaxed_in": "r²SCAN+rVV10", "starting_structure": "a calculated one from the Materials Project"}, "ground_state": {"method": "r²SCAN+rVV10", "program": "dft", "energy_above_hull_meV_per_atom": 13, "magnetic_order": "ferromagnetic", "kind_of_order_is_decided_in_this_method": false}, "notes_on_the_results": {"notes": ["The plasma frequency is 1.70 eV along c, 1.54 along b and 1.52 normal to the bc plane, with a root mean square of 1.59.", "The resistivity times λ is 32.5 × 10⁻¹⁶ Ω m² along c, 39.2 along b and 41.8 normal to the bc plane, with a harmonic mean of 37.4.", "The mean plasma frequency is 1.16 eV for the majority spin and 1.08 eV for the minority spin, which add in squares. In these sums the two spins have 0.43 and 0.65 states per eV and atom, with root-mean-square velocities of 2.01 and 1.51 × 10⁵ m/s. With one relaxation time, the current's spin polarisation is 7%, in favour of the majority spin.", "The remaining notes are on the crystal's structure and ground state.", "The magnetic order is undecided, since the lowest states are too close to rank with confidence. DFT often gives a metal weak moments that the real one lacks, so this one's may not be real."]}, "run_times": {"this_property": ["r²SCAN+rVV10 single point with band energies, 5 runs (14 atoms, 192 k-points, spin-polarised): from 2.0 min (bands at 143 k-points) to 7.3 min (bands at 320 k-points) on 16 vCPUs (AMD EPYC), summing to 24 min.", "BoltzTraP2, band interpolation and Boltzmann transport, 3 runs (14 atoms, 15 bands): from 4 s (55 irreducible k-points) to 5 s (366 irreducible k-points) on 4 vCPUs (AMD EPYC), summing to 13 s.", "Together these used 6.4 vCPU-hours."]}}